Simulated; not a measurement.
{"formula": "Ti3Nb3GeSi2", "space_group": "P-62m", "property": "relaxed structure and formation energy", "method": {"name": "r²SCAN", "program": "dft", "known_error": "On alloys and other crystals with few anions or none in our tests, it missed measured formation enthalpies by 0.05 eV per atom and volumes by 1.5% on average. Its competing phases and elements may have used any of our builds. Put on one zero, their energies agreed within 0.13 meV per atom in nine of ten, but about one magnetic run in fifty ended in another state."}, "notes": ["A learned potential took the relaxation's first steps, and DFT finished it. No distortion of lower symmetry was looked for, except any that an order of spins or orbitals brings, so the crystal may be unstable against one.", "The hull is built from a list of measured and predicted phases of these elements, in the same method. Most of those were relaxed by a learned potential and then loosely by DFT, which in a few left the potential's cell as it was.", "In our tests the cohesive energies of 22 transition metals missed by 0.4 eV per atom on average, and a compound carries its elements' errors in proportion.", "The states at the Fermi level are averaged over about 0.1 eV.", "Our list of phases has no other structure of this formula, so none was compared."], "values": {"formation_energy_eV_per_atom": -0.684, "energy_above_hull_meV_per_atom": 19, "cohesive_energy_eV_per_atom": 5.86, "band_gap_eV": 0.0, "states_at_fermi_level_per_eV_per_atom": 0.61, "unenhanced_sommerfeld_coefficient_mJ_per_K2_per_mol_of_atoms": 1.44, "density_g_per_cm3": 6.33, "volume_Å3_per_atom": 16.06, "magnetic_order": "none", "dimensions_of_bonding": 3, "is_polar": false, "nearest_neighbours_Å": {"Ti–Ge": 2.51, "Ti–Si": 2.58, "Nb–Si": 2.72}, "neighbours": {"Ti": "2 Ge at 2.51 Å, 2 Si at 2.58 Å, 6 Nb (2 at 2.85 and 4 at 3.07 Å) and 2 Ti at 3.06 Å", "Nb": "4 Si at 2.72 Å, 6 Ti (2 at 2.85 and 4 at 3.07 Å), 1 Ge at 2.86 Å and 6 Nb at 3.56 Å", "Ge": "6 Ti at 2.51 Å and 3 Nb at 2.86 Å", "Si": "3 Ti at 2.58 Å and 6 Nb at 2.72 Å"}, "shortest_distances_of_other_pairs_Å": {"Ge–Ge": 3.56, "Si–Si": 3.56}, "lowest_mixture_of_other_formulas": [{"formula": "TiNb4Si3", "space_group": "I4/mcm", "share_of_atoms": 0.508, "formation_energy_eV_per_atom": -0.801, "structure_is_from": "our own calculations"}, {"formula": "Ti6Ge2Si", "space_group": "P-62m", "share_of_atoms": 0.286, "formation_energy_eV_per_atom": -0.703, "structure_is_from": "OQMD"}, {"formula": "Ti5Ge3", "space_group": "P6_3/mcm", "share_of_atoms": 0.127, "formation_energy_eV_per_atom": -0.75, "structure_is_from": "the Materials Project"}, {"formula": "Nb", "share_of_atoms": 0.079}], "energy_above_that_mixture_meV_per_atom": 19}, "structure": {"cell": {"a": 6.85, "c": 3.557}, "sites": [["Ti", "3f", 0.258, 0, 0], ["Nb", "3g", 0.5824, 0, 0.5], ["Ge", "1b", 0, 0, 0.5], ["Si", "2c", "1/3", "2/3", 0]], "relaxed_in": "r²SCAN", "before_relaxation": {"source": "a calculated one from the Open Quantum Materials Database", "space_group": "P-62m", "cell": {"a": 6.874, "c": 3.557}, "sites": [["Ti", "3f", 0.2588, 0, 0], ["Nb", "3g", 0.5818, 0, 0.5], ["Ge", "1b", 0, 0, 0.5], ["Si", "2c", "1/3", "2/3", 0]]}}, "notes_on_the_results": {"notes": ["The formation energy is relative to ω-Ti (lower in r²SCAN than its usual form), bcc Nb, diamond Ge and diamond Si.", "No lower state came from starting with parallel or opposed spins."]}, "run_times": {"relaxation_and_ground_state": ["The learned potential PET-MAD, first guess at the structure, which DFT may not use (9 atoms): 17 s on 4 vCPUs (AMD EPYC).", "r²SCAN single point, 9 runs: from 8 s (9 atoms, 250 k-points, light settings) to 30 s (18 atoms, 5×5×5 k-mesh, spin-polarised, light settings) on 4 vCPUs (AMD EPYC), summing to 2.5 min.", "r²SCAN single point, 3 runs (18 atoms, 180 k-points, spin-polarised, light settings): 20 to 27 s each on 16 vCPUs (AMD EPYC), summing to 69 s.", "r²SCAN relaxation (9 atoms, 396 k-points, 6 steps): 30 s on 4 vCPUs (AMD EPYC).", "r²SCAN single point with band energies (9 atoms, 396 k-points, bands at 148 k-points): 10 s on 16 vCPUs (AMD EPYC).", "Together these used 34 vCPU-minutes."]}}